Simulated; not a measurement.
{"title": "an adsorbed RuF₄ taking F from the terrace, and leaving as RuF₅, on Ru(10-10) with 1 F on the cell's terrace", "sort": "a metal adatom's uptake of a ligand, and its desorption", "process": "chemical etching, by neutral molecules or atoms in a vacuum, with no ions, light or solvent", "equation": "*RuF₄ + *F → RuF₅(g)", "notation": "A star marks an atom or group that is bound to the metal, and (g) one molecule in the gas. The adatom is written with every ligand that touches it, whether or not that also touches the terrace.", "surface": "Ru(10-10), with one Ru adatom as *RuF₄, and 1 further F on the terrace in each cell (1.1 per nm²). A learned potential relaxed 240 arrangements, and DFT 2 of the lowest that have just those ligands on the adatom, a further F near it and a whole terrace. The lowest that kept those ligands and the terrace in DFT began the search for paths. But the energies count from a form that r²SCAN+rVV10 puts about 0.37 eV lower. It came from a later check, which compared the minima that DFT had already met with any new ones that a learned potential proposed and DFT relaxed, with the further F at any distance. Another may be lower still.", "series": [{"series": "A metal's adatom takes a ligand from the terrace and desorbs (the element that it takes: F; the atoms of that element that it already has: 4; its other ligands, which are O atoms: 0; the atoms of that element on the cell's terrace: 1)", "what_changes": "the metal and its face", "here": "Ru on Ru(10-10)"}, {"series": "A metal's adatom takes a ligand from the terrace and desorbs (the metal and its face: Ru on Ru(10-10); the element that it takes: F; its other ligands, which are O atoms: 0; the atoms of that element on the cell's terrace: 1)", "what_changes": "the atoms of that element that it already has", "here": 4}, {"series": "A metal's adatom takes a ligand from the terrace and desorbs (the metal and its face: Ru on Ru(10-10); the element that it takes: F; the atoms of that element that it already has: 4; its other ligands, which are O atoms: 0)", "what_changes": "the atoms of that element on the cell's terrace", "here": 1}], "method": {"slab": "The slab was cut from the bulk crystal, with 8 atomic layers. The lowest 4 are held at the bulk's places. For this record DFT relaxed all but the 32 held atoms of the slab's 70 (Ru₆₅F₅), in a periodic cell of 10.79 by 10.07 Å at 122° (0.92 nm²) that is 22.5 Å high.", "dft": "Plane-wave PAW DFT, with a cutoff of 570 eV (around which the plane waves fade out), a 3×3 mesh of k-points centred on Γ, Gaussian smearing of 0.2 eV and a dipole correction. Each gas is one molecule in a box, at the same cutoff. Structures were converged on r²SCAN+rVV10's own forces, to 0.03 eV/Å unless a doubt says otherwise, by our optimiser, in which a learned potential only chooses the next point. Each energy is then a single point with a search for lower electronic states, magnetic ones included.", "search": "Paths were searched with the potential PET-MAD (PET-MAD-S 1.6, learned from r²SCAN without spin), with D3(BJ) added. From 2 choices of reacting atoms it relaxed 108 poses with the bonds half made, tried to climb from 4 of them to saddles, and drove the bonds from 26 other starts, and found 9 paths, repeats included. The choices were of these sorts: with F pulled along the terrace; with F pulled off the terrace. 2 of the lowest paths were then tried in DFT. The record gives the lowest, preferring those without side reactions. Each saddle has a negative curvature in DFT, and was followed down on both sides. A lower path, or another reaction altogether, may exist. Beside those counts, a second search from 23 new starts, with another learned potential, offered DFT no further path.", "zero_point_terms": "They are harmonic, from the vibrations of 10 atoms at and around the reacting bonds, with all the others held.", "warnings": "The optimiser's points go through the program's interface for dynamics, which can warn of a trajectory's energy whenever the search jumps to an unrelated structure. A real change of electronic state at a given structure shows against its single point, and is then listed as a doubt."}, "known_errors": ["This sort of step hasn't been checked against measurements. In a related check of 14 measured bonds of H, O, Cl and I atoms to metals, r²SCAN+rVV10 overbound by a mean 12% (28% in the four with a halogen), where RPBE erred by 5%.", "In 25 such steps whose site and path were searched again, from other seeds and harder, the barrier moved by a mean 0.09 eV (16%). It fell by 0.1 to 0.2 eV in four, and rose by 0.1 to 0.5 eV in six. ", "Energies are electronic ones, extrapolated to no smearing, with no zero-point, thermal or entropy terms and no spin–orbit coupling. They hold for this slab and coverage, and the slab's size wasn't varied for this case.", "The adatom stands for one that a step edge, an ion or earlier etching has supplied, and the cost of making it isn't included. Real metals often etch through a thicker reacted layer, or as dimers and trimers, which weren't calculated."], "doubts": ["The leaving molecule has an open shell, for which semilocal DFT without spin–orbit coupling is less sure. That bears only on the energies to the gas.", "Some of these results are doubtful; see the notes after them."], "reacting_bonds": {"mechanism_searched": "The adatom binds one more F, which may also stay bound to the terrace. The path ends at the adsorbed RuF₅, if that has a minimum, and the desorption is then given only as an energy.", "bonds_to_form": ["Ru65–F70"], "bonds_free_to_break_or_stay": ["Ru61–F70", "Ru63–F70", "Ru50–F70"]}, "outcome": "One saddle was found on the path. The step's largest rise is from the surface before the step to the products apart. Another ligand's bond also changes on the way, so the path isn't that of this uptake alone. The barrier counts from before a move of 4.1 Å to the path's start, whose own saddle wasn't located. At the path's end the new ligand is on 1 terrace atom.", "values": [{"quantity": "barrier, on a path with further reactions", "definition": "The energy of the saddle less that of the surface before the step. The path itself starts 0.27 eV above the latter, and no barrier between those two was calculated.", "eV": {"r²SCAN+rVV10": 1.34, "rev-vdW-DF2": 1.34, "RPBE": 1.36}, "agreement": "The slab's 2 methods with dispersion span 0.00 eV, or 0% of r²SCAN+rVV10's value.", "zero_point_term_to_add_eV": {"r²SCAN+rVV10": -0.02}}, {"quantity": "reverse barrier, with further reactions", "definition": "The energy of the saddle less that of the path's end. It isn't that of the equation as written, since other bonds have changed too (in the path's end, Ru65–F68 parted).", "eV": {"r²SCAN+rVV10": 0.95, "rev-vdW-DF2": 0.91, "RPBE": 0.82}, "agreement": "The slab's 2 methods with dispersion span 0.04 eV, or 4% of r²SCAN+rVV10's value.", "zero_point_term_to_add_eV": {"r²SCAN+rVV10": -0.03}}, {"quantity": "largest rise", "definition": "Each method's own largest rise from one state to a later one, between the reactants and the products, among the states that it calculated. In r²SCAN+rVV10 it's from the surface before the step to the products apart.", "eV": {"r²SCAN+rVV10": 6.8, "rev-vdW-DF2": 6.46, "RPBE": 4.79}, "agreement": "The slab's 2 methods with dispersion span 0.34 eV, or 5% of r²SCAN+rVV10's value.", "zero_point_term_to_add_eV": {"r²SCAN+rVV10": -0.01}}, {"quantity": "reaction energy", "definition": "The energy of the products apart less that of the surface before the step. It's negative where the step releases energy. The surface after was relaxed from this path's end, and may not be in its lowest form.", "eV": {"r²SCAN+rVV10": 6.8, "rev-vdW-DF2": 6.46, "RPBE": 4.79}, "agreement": "The slab's 2 methods with dispersion agree on the sign, and span 0.34 eV, or 5% of r²SCAN+rVV10's value. RPBE, without dispersion, has the same sign as r²SCAN+rVV10.", "zero_point_term_to_add_eV": {"r²SCAN+rVV10": -0.01}}, {"quantity": "reaction energy before anything leaves, with further reactions", "definition": "The energy of the path's end less that of the surface before the step. The path's end may not be the adsorbed product's lowest form. It isn't that of the equation as written, since other bonds have changed too (in the path's end, Ru65–F68 parted).", "eV": {"r²SCAN+rVV10": 0.4, "rev-vdW-DF2": 0.42, "RPBE": 0.54}, "zero_point_term_to_add_eV": {"r²SCAN+rVV10": 0.0}}, {"quantity": "desorption energy of what leaves, with further reactions", "definition": "The energy of the products apart less that of the path's end. It includes the surface's relaxation afterwards, and no barrier to it was searched for. The path's end may not be the adsorbed product's lowest form. It isn't that of the equation as written, since other bonds have changed too (in the path's end, Ru65–F68 parted).", "eV": {"r²SCAN+rVV10": 6.4, "rev-vdW-DF2": 6.04, "RPBE": 4.25}, "agreement": "The slab's 2 methods with dispersion agree on the sign, and span 0.36 eV, or 6% of r²SCAN+rVV10's value. RPBE, without dispersion, has the same sign as r²SCAN+rVV10.", "zero_point_term_to_add_eV": {"r²SCAN+rVV10": -0.01}}, {"quantity": "reaction energy to the lowest adsorbed product found", "definition": "The energy of the lowest adsorbed product of a separate search, to which no path was calculated, less that of the surface before the step. In it the adatom is on 3 terrace atoms, and has F at 1.88 Å (clear of the terrace), F at 2.02 Å (on 1 terrace atom), F at 2.02 Å (on 1 terrace atom), F at 2.06 Å (on 1 terrace atom) and F at 2.06 Å (on 1 terrace atom).", "eV": {"r²SCAN+rVV10": 0.79, "rev-vdW-DF2": 0.76, "RPBE": 0.68}, "agreement": "The slab's 2 methods with dispersion agree on the sign, and span 0.03 eV, or 4% of r²SCAN+rVV10's value. RPBE, without dispersion, has the same sign as r²SCAN+rVV10."}, {"quantity": "desorption energy from the lowest adsorbed product found", "definition": "The energy of the products apart less that of this adsorbed product. No barrier to it was searched for.", "eV": {"r²SCAN+rVV10": 6.0, "rev-vdW-DF2": 5.71, "RPBE": 4.11}, "agreement": "The slab's 2 methods with dispersion agree on the sign, and span 0.29 eV, or 5% of r²SCAN+rVV10's value. RPBE, without dispersion, has the same sign as r²SCAN+rVV10."}], "notes": ["In rev-vdW-DF2 the atoms' moments differ much from r²SCAN+rVV10's in the surface before the step, the saddle, the path's end and the surface after the step.", "In RPBE the atoms' moments differ much from r²SCAN+rVV10's in the surface before the step, the saddle, the path's end and the surface after the step."], "states": {"about": "All of these are r²SCAN+rVV10's, unless a key names another method. An atom's number is its place in the cell, and a bonded neighbour is any atom within about 1.3 times the sum of the covalent radii, which at a saddle can be a mere contact. Energies count from the surface before the step, with any arriving gas far away. An imaginary wavenumber is from DFT's curvature along a direction that the optimiser's model gave, so its size is a lower limit. Atoms' moments are Hirshfeld's. Where a molecule has no bound empty level, its LUMO is a state of its box. A d band's centre is taken from 10 eV below the Fermi level to 5 eV above. The dipole is the whole cell's, and is positive where its positive end is on top.", "in_order": [{"state": "the surface before the step", "is": "a minimum", "energy_eV": 0.0, "lengths_Å": {"Ru65–F70": 5.63, "Ru61–F70": 4.72, "Ru63–F70": 4.72, "Ru50–F70": 3.23}, "bonded_neighbours_Å": {"Ru50": "10 Ru at 2.56 to 2.68", "Ru61": "F68 2.09, 8 Ru at 2.60 to 2.76", "Ru63": "F69 2.09, 8 Ru at 2.60 to 2.76", "Ru65": "F66 2.02, F67 2.02, F68 2.03, F69 2.03, Ru55 2.55, Ru62 2.64, Ru60 2.64", "F70": "Ru58 2.11, Ru64 2.11"}, "bader_charges_e": {"Ru50": 0.02, "Ru61": 0.21, "Ru63": 0.21, "Ru65": 1.11, "F70": -0.65}, "moments_muB": {"cell": 0.0, "Ru50": 0.0, "Ru61": 0.27, "Ru63": -0.27, "Ru65": 0.0, "F70": 0.0}, "work_function_eV": 5.6, "d_band_centres_from_the_fermi_level_eV": {"Ru50": -1.97, "Ru61": -1.76, "Ru63": -1.76, "Ru65": -1.42}, "cell's_moment_by_method_muB": {"r²SCAN+rVV10": 0.0, "rev-vdW-DF2": 0.0, "RPBE": 0.0}, "dipole_e_Å": -0.36}, {"state": "the path's start", "is": "a minimum", "energy_eV": 0.27, "lengths_Å": {"Ru65–F70": 4.8, "Ru61–F70": 2.23, "Ru63–F70": 4.51, "Ru50–F70": 3.58}, "other_bonds_since_the_reactants": "Ru56–F70 and Ru59–F70 formed, and Ru58–F70 and Ru64–F70 parted"}, {"state": "the saddle", "is": "a saddle", "energy_eV": 1.34, "lengths_Å": {"Ru65–F70": 2.81, "Ru61–F70": 1.92, "Ru63–F70": 3.35, "Ru50–F70": 3.84}, "angles_deg": {"Ru61–F70–Ru65": 96, "Ru63–F70–Ru65": 70, "Ru50–F70–Ru65": 110}, "imaginary_wavenumber_per_cm": 178, "bonded_neighbours_Å": {"Ru50": "10 Ru at 2.55 to 2.73", "Ru61": "F70 1.92, 8 Ru at 2.55 to 2.74", "Ru63": "F69 2.09, 8 Ru at 2.62 to 2.74", "Ru65": "F66 1.99, F67 2.01, F69 2.04, Ru55 2.55, Ru60 2.58, Ru62 2.65", "F70": "Ru61 1.92"}, "bader_charges_e": {"Ru50": 0.0, "Ru61": 0.35, "Ru63": 0.23, "Ru65": 1.06, "F70": -0.62}, "moments_muB": {"cell": -0.07, "Ru50": -0.01, "Ru61": 0.35, "Ru63": -0.4, "Ru65": 0.0, "F70": 0.04}, "work_function_eV": 5.57, "dipole_e_Å": -0.35, "other_bonds_since_the_reactants": "Ru53–F68 formed, and Ru58–F70, Ru61–F68, Ru64–F70 and Ru65–F68 parted"}, {"state": "the path's end", "is": "a minimum", "energy_eV": 0.4, "lengths_Å": {"Ru65–F70": 2.03, "Ru61–F70": 2.08, "Ru63–F70": 3.39, "Ru50–F70": 4.3}, "bonded_neighbours_Å": {"Ru50": "10 Ru at 2.59 to 2.69", "Ru61": "F70 2.08, 8 Ru at 2.61 to 2.75", "Ru63": "F69 2.09, 8 Ru at 2.60 to 2.75", "Ru65": "F67 2.02, F66 2.02, F69 2.03, F70 2.03, Ru55 2.54, Ru62 2.64, Ru60 2.67", "F70": "Ru65 2.03, Ru61 2.08"}, "bader_charges_e": {"Ru50": -0.02, "Ru61": 0.21, "Ru63": 0.21, "Ru65": 1.11, "F70": -0.64}, "moments_muB": {"cell": 0.7, "Ru50": 0.04, "Ru61": 0.32, "Ru63": -0.27, "Ru65": 0.0, "F70": 0.01}, "work_function_eV": 5.44, "dipole_e_Å": -0.28, "other_bonds_since_the_reactants": "Ru53–F68 and Ru58–F68 formed, and Ru58–F70, Ru61–F68, Ru64–F70 and Ru65–F68 parted"}, {"state": "the surface after the step", "is": "a minimum", "bonded_neighbours_Å": {"Ru50": "10 Ru at 2.61 to 2.70", "Ru61": "8 Ru at 2.60 to 2.70", "Ru63": "8 Ru at 2.60 to 2.70"}, "bader_charges_e": {"Ru50": -0.03, "Ru61": -0.05, "Ru63": -0.05}, "moments_muB": {"cell": 0.0, "Ru50": 0.0, "Ru61": 0.77, "Ru63": -0.77}, "work_function_eV": 4.86, "cell's_moment_by_method_muB": {"r²SCAN+rVV10": 0.0, "rev-vdW-DF2": 0.0, "RPBE": 0.0}, "dipole_e_Å": 0.01}, {"state": "the leaving gas", "is": "a molecule of RuF₅", "lengths_Å": {"Ru65–F70": 1.84}, "bonded_neighbours_Å": {"Ru65": "F66 1.80, F69 1.84, F68 1.84, F67 1.84, F70 1.84", "F70": "Ru65 1.84"}, "bader_charges_e": {"Ru65": 2.45, "F70": -0.51}, "moments_muB": {"molecule": 3.0, "Ru65": 2.02, "F67": 0.2, "F68": 0.2, "F69": 0.2}, "homo_lumo_gap_eV": {"r²SCAN+rVV10": 2.1}}]}, "structures": {"about": "Positions in Å of the reacting groups and the atoms that hold them, with the vacuum along +z. The minima and saddles are r²SCAN+rVV10's. The slab is periodic in its plane, so two bonded atoms may be printed a cell apart.", "the path's start": "Ru50 1.36 9.53 13.00; Ru53 -1.39 5.30 12.97; Ru55 1.35 5.33 12.96; Ru56 4.05 1.05 13.01; Ru58 -2.71 3.19 13.68; Ru59 -2.74 7.44 13.71; Ru60 -0.02 3.24 13.77; Ru61 -0.03 7.40 13.79; Ru62 2.71 3.23 13.76; Ru63 2.74 7.44 13.77; Ru65 1.39 4.73 15.45; F66 2.72 3.26 15.83; F67 0.05 3.27 15.84; F68 0.07 6.24 15.54; F69 2.70 6.28 15.52; F70 -1.43 8.59 15.04", "the saddle": "Ru50 1.37 9.54 13.00; Ru53 -1.35 5.32 13.02; Ru55 1.34 5.30 12.97; Ru56 4.04 1.07 13.00; Ru58 -2.71 3.19 13.71; Ru59 -2.75 7.46 13.70; Ru60 0.02 3.12 13.75; Ru61 -0.01 7.55 13.78; Ru62 2.74 3.24 13.78; Ru63 2.72 7.40 13.77; Ru65 1.23 4.65 15.44; F66 2.83 3.55 15.86; F67 0.19 2.97 15.82; F68 -1.27 4.95 15.05; F69 2.45 6.28 15.52; F70 -0.05 7.15 15.65", "the path's end": "Ru50 1.35 9.54 13.00; Ru53 -1.40 5.30 13.01; Ru55 1.35 5.31 12.96; Ru56 4.06 1.06 13.01; Ru58 -2.70 3.16 13.72; Ru59 -2.75 7.48 13.69; Ru60 0.03 3.18 13.77; Ru61 -0.03 7.43 13.77; Ru62 2.73 3.24 13.77; Ru63 2.73 7.44 13.76; Ru65 1.37 4.76 15.44; F66 2.72 3.31 15.84; F67 0.09 3.25 15.83; F68 -2.19 4.68 15.00; F69 2.67 6.32 15.53; F70 0.06 6.31 15.52"}, "notes_on_the_results": {"doubts": ["In r²SCAN+rVV10 this slab is slightly lower with weak magnetic moments, which are probably an artefact of the functional.", "The program warned of the electronic state or energy of the lowest adsorbed product (unconfirmed state).", "By the path's end, Ru65–F68 parted too. The equation doesn't show that, and the energies include it.", "The program warned of the electronic state or energy of the saddle (unconfirmed state).", "The program warned of the electronic state or energy of the path's end (unconfirmed state)."]}, "run_times": ["search for an adatom's site with the learned potential PET-MAD and D3(BJ), 2 runs (70 atoms): 590 to 693 s each on 16 vCPUs (AMD EPYC).", "r²SCAN+rVV10 relaxation, with the learned potential PET-MAD choosing the steps, 9 runs (64 to 70 atoms): 217 to 2,160 s each on 16 vCPUs (AMD EPYC 9755, Intel Xeon, Intel Xeon 6975P-C).", "r²SCAN+rVV10 single point, with a search for lower electronic states, 12 runs (64 to 70 atoms): 2,945 to 8,391 s each on 16 vCPUs (AMD EPYC, AMD EPYC 9755, Intel Xeon, Intel Xeon 6975P-C, Intel Xeon Platinum 8175M, Intel Xeon Platinum 8488C).", "r²SCAN+rVV10 relaxations of a molecule in the DFT code, from several shapes and spins (6 atoms): 813 s on 8 vCPUs (AMD EPYC).", "search for the step's paths with the learned potential PET-MAD and D3(BJ) (70 atoms): 5,939 s on 16 vCPUs (AMD EPYC).", "starts for a second search with the learned potential PET-MAD and D3(BJ) (70 atoms): 247 s on 8 vCPUs (Intel Xeon).", "searches for saddles and their ends with a learned potential, and not DFT (70 atoms): 31 s on one shared H100.", "r²SCAN+rVV10 search for saddles and their ends in the DFT code, with the learned potential PET-MAD choosing the steps (70 atoms): 5,362 s on 16 vCPUs (AMD EPYC).", "r²SCAN+rVV10 relaxation of a molecule in the DFT code, with the learned potential PET-MAD choosing the steps, 3 runs (6 atoms): 88 to 633 s each on 8 vCPUs (AMD EPYC, AMD EPYC 9755).", "r²SCAN+rVV10 single point of a molecule in the DFT code, with a search for lower electronic states, 3 runs (6 atoms): 28 to 68 s each on 8 vCPUs (AMD EPYC, AMD EPYC 9755).", "rev-vdW-DF2 single point of a molecule in the DFT code, with a search for lower electronic states (6 atoms): 31 s on 8 vCPUs (AMD EPYC 9755).", "RPBE single point of a molecule in the DFT code, with a search for lower electronic states (6 atoms): 28 s on 8 vCPUs (AMD EPYC 9755).", "rev-vdW-DF2 single point, with a search for lower electronic states, 2 runs (70 atoms): 521 to 666 s each on 16 vCPUs (AMD EPYC 9755, Intel Xeon 6975P-C).", "RPBE single point, with a search for lower electronic states, 2 runs (70 atoms): 439 to 612 s each on 16 vCPUs (AMD EPYC 9755, Intel Xeon 6975P-C).", "rev-vdW-DF2 single points on 3 structures in the DFT code, with a search for lower electronic states (70 atoms): 1,724 s on 16 vCPUs (AMD EPYC 9755).", "RPBE single points on 3 structures in the DFT code, with a search for lower electronic states (70 atoms): 1,899 s on 16 vCPUs (AMD EPYC 9755).", "r²SCAN+rVV10 force constants by finite differences in the DFT code, 4 runs (64 to 70 atoms): 3,046 to 8,338 s each on 16 vCPUs (AMD EPYC, AMD EPYC 9755, Intel Xeon).", "r²SCAN+rVV10 force constants by finite differences in the DFT code (6 atoms): 444 s on 8 vCPUs (AMD EPYC 9755)."]}